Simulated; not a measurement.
{"formula": "KBa2TeO6", "space_group": "P2_1/c", "property": "magnetic ground state among collinear orders", "method": {"name": "r²SCAN", "program": "dft", "known_error": "On oxides and halides that come out as metals without a U in our tests, it told rightly whether a magnet has a net moment or is an antiferromagnet in 25 of 44, and gave moments to 32 of 38 that have no magnetic order. Its competing phases and elements may have used any of our builds. Put on one zero, their energies agreed within 0.13 meV per atom in nine of ten, but about one magnetic run in fifty ended in another state."}, "notes": ["The moments are spins alone, and a site's is that within a sphere whose radius is about 0.4 of its atom's shortest bond.", "A label such as O1 counts that element's sites, in the structure's order.", "The values with spin–orbit coupling rest on a further run, with no atom moved and the spins started along c. All the others leave it out.", "Without a U, r²SCAN can turn an insulating oxide or halide with moments into a metal.", "r²SCAN can give a metal moments that are too large, or that the real one lacks, and can choose the wrong order."], "caution": "Some of these results are doubtful; see the notes after them.", "values": {"magnetic_order": "ferromagnetic", "kind_of_order_is_decided_in_this_method": false, "net_moment_μB_per_formula_unit": 1.0, "magnetisation_T": 0.069, "site_moments_μB": {"O1": 0.08, "O2": 0.22, "O3": 0.16}, "spin_polarisation_at_fermi_level_percent": -100, "whole_band_gap_of_the_insulating_spin_eV": 4.43, "with_spin_orbit": {"sizes_of_spin_moments_μB": {"O": {"from": 0.08, "to": 0.22}}, "net_spin_moment_μB_per_formula_unit": 1.0}, "without_it_on_the_same_k_points": {"sizes_of_spin_moments_μB": {"O": {"from": 0.08, "to": 0.22}}, "net_spin_moment_μB_per_formula_unit": 1.0}, "list_of_orders": [{"order": "parallel spins", "energy_meV_per_magnetic_atom": 0}, {"order": "spins opposed in none of the O2–O3 pairs at 3.56 Å and all at 3.79 Å", "energy_meV_per_magnetic_atom": 1.8}, {"order": "spins opposed in all of the O2–O3 pairs at 3.56 Å and all at 3.79 Å", "energy_meV_per_magnetic_atom": 1.9}, {"order": "spins opposed in all of the O2–O3 pairs at 3.56 Å and none at 3.79 Å", "energy_meV_per_magnetic_atom": 2.0}]}, "structure": {"cell": {"a": 6.122, "b": 6.336, "c": 10.595, "beta": 124.76}, "sites": [["K", "2a", 0, 0, 0], ["Ba", "4e", 0.2349, 0.0448, 0.747], ["Te", "2d", 0.5, 0, 0.5], ["O", "4e", 0.2123, 0.1716, 0.4664], ["O", "4e", 0.2804, 0.7484, 0.9476], ["O", "4e", 0.3714, 0.0369, 0.2882]], "relaxed_in": "r²SCAN", "starting_structure": "a calculated one from the Alexandria database"}, "ground_state": {"method": "r²SCAN", "program": "dft", "energy_above_hull_meV_per_atom": 55}, "notes_on_the_results": {"notes": ["By their coarse meshes of k-points, the list's energies can be several meV off.", "The polarisation is averaged over about 0.1 eV, and is negative since it favours the minority spin.", "The magnetic order is undecided, since the lowest states are too close to rank with confidence. One of them has opposed spins and no net moment, and the values are for another.", "This is the lowest state found from 53 collinear starts. The list's distances and energies, per magnetic atom, are from rougher runs with fewer k-points, on the structure relaxed from parallel spins. The list leaves out the state without moments, which lies at +34. The atoms that count as magnetic here are 2/3 of the O.", "It is a half-metal, with its gap in the majority spin."]}}